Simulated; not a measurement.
{"property": "binding energies and charge levels of a defect pair", "host": "4H-SiC", "formula": "SiC", "space_group": "P6_3mc", "defect": "Mg on a site of Si next to an interstitial H", "symbol": "Mg_Si–H_i", "method": "The defects' values and the gaps are calculated by DFT, and not measured. The main ones are the hybrid HSE06's, with r²SCAN's beside them where those were obtained. The program is the DFT code, a plane-wave PAW code, at 420 eV, with one mean-value k-point in each supercell. In every functional the cell is held at r²SCAN's lattice, and the host's sites and the distances between them are r²SCAN's. At each charge r²SCAN relaxed many starts in the small cell (sites, bonds made or broken, spins and random moves), and the best of those in the main cell. HSE06 then relaxed the best few at the charges that might be stable, with further starts where a carrier might settle on one atom. In the main cell the lowest states' energies add r²SCAN's change from that k-point to a 2×2×2 mesh. Charged cells have Kumagai and Oba's correction (Phys. Rev. B 89, 195205), by our own code, with the static permittivity. Band edges are the perfect crystal's in the same functional, a hybrid's from a coarse mesh plus r²SCAN's change to a fine one, and they aren't shifted to the measured gap. As a check of the size, r²SCAN's lowest structures were relaxed again in the large cell. There is no spin–orbit coupling, dispersion term or vibrational energy. Each run's spin is collinear and fixed. Open shells with no net spin were tried only on dangling bonds in a covalent crystal, or where some moments had turned over by themselves. Holes on separate anions were mostly tried only with parallel spins, so their net spin is undecided.", "known_error": "Against 60 measured levels of pairs, most of them in Si and none a deep one in an oxide, this method's HSE06 missed by 0.09 eV on average and by at most 0.42, so close levels or spins may be in the wrong order, and 14 of the 60 came out metastable or at or beyond a band's edge. Against 18 measured binding energies HSE06 missed by 0.21 eV on average and by at most 0.74, nearly always binding too strongly. Other functionals' values weren't checked against measurements. Levels in wide-gap oxides and nitrides are probably less sure, since they move with the share of exact exchange. The large cell moved about 95% of r²SCAN's levels and bindings by 0.09 eV or less, though it tends to move a layered host's further. Searching 61 defects again, with three times the random moves, found a lower state in HSE06 for 5 of them, by 0.2 to 0.5 eV, and at 7 of 183 stable charges.", "definitions": "The two parts are nearest neighbours of their kinds of site, and an interstitial lies beside its partner or on an atom beside it. A binding energy is the separate parts' energy less the pair's, so it's positive where they attract. At a fixed charge the parts share it in the cheapest way that their counted states allow, which may leave a hole (h⁺) or an electron (e⁻) to the crystal. At a given Fermi level each has its own stable charge, and electrons come and go at that level. A neutral defect is the lowest of its neutral state and its charged ones with their carriers given to the crystal, at the band's edge or self-trapped. Each charge has the lowest sites, shape and spin that were found for it, so a level may join states on unlike sites. Levels are thermodynamic. Stable charges, structures and unlabelled values are HSE06's. A level at or just beyond an edge is of a localised state, and may lie inside the real gap, above all where HSE06's is too narrow. Another functional's values are for the same charges, from its own valence band, and may lie outside its own gap. They're left out where no such state was obtained in it, or its lowest isn't counted. A state isn't counted if a carrier has over 30% of its weight spread on the far half of the atoms, so shallow, hydrogen-like levels are missing, and such a donor or acceptor shows as charged across the gap. Nor is one in which the host breaks down at an extreme charge, by joining its anions with more holes than the parts bring or by further atoms leaving their sites, though most that have a milder charge's shape do count, as do most pairs with v_O at +2. Such states weren't searched in full. A state's energy is its cell's less the perfect cell's, with its electrons exchanged at the valence band's top and no reservoir for its atoms. Its nearest atoms are in Å from its middle. An atom's moment is the spin in its share of the cell, which can be a neighbour's dangling bond's. A small v is a vacancy.", "notes_with_values_in_HSE06_unless_they_name_another_method": [], "band_gap_eV": {"HSE06": 3.14, "r2SCAN": 2.6}, "binding_energies": {"at_fixed_charge": [{"reaction": "Mg_Si(0) + H_i(+1) → Mg_Si–H_i(+1)", "binding_eV": {"HSE06": 1.45, "r2SCAN": 1.47, "r2SCAN_in_the_large_cell": 1.49}}, {"reaction": "Mg_Si(-1) + H_i(+1) → Mg_Si–H_i(0)", "binding_eV": {"HSE06": 1.89, "r2SCAN": 1.9, "r2SCAN_in_the_large_cell": 1.93}}, {"reaction": "Mg_Si(-2) + H_i(+1) → Mg_Si–H_i(-1)", "binding_eV": {"HSE06": 2.4, "r2SCAN": 2.37, "r2SCAN_in_the_large_cell": 2.37}}], "by_fermi_level_in_HSE06": [{"fermi_level": "the valence band's top", "reaction": "Mg_Si(+1) + H_i(+1) + e⁻ → Mg_Si–H_i(+1)", "binding_eV": {"HSE06": 1.13}}, {"fermi_level": "mid-gap", "reaction": "Mg_Si(-2) + H_i(+1) → Mg_Si–H_i(-1)", "binding_eV": {"HSE06": 2.4}}, {"fermi_level": "the conduction band's bottom", "reaction": "Mg_Si(-2) + H_i(-1) → Mg_Si–H_i(-1) + 2 e⁻", "binding_eV": {"HSE06": -0.34}}], "between_neutral_defects_in_HSE06": {"binding_eV": {"HSE06": 3.54}, "with_their_carriers_in_the_crystal": []}}, "stable_charges_in_HSE06": [1, 0, -1], "charge_transition_levels": [{"transition": "(+1/0)", "above_valence_band_eV": {"HSE06": 0.24, "r2SCAN": 0.0, "r2SCAN_in_the_large_cell": 0.0}, "below_conduction_band_in_HSE06_eV": 2.9}, {"transition": "(0/-1)", "above_valence_band_eV": {"HSE06": 0.65, "r2SCAN": 0.42, "r2SCAN_in_the_large_cell": 0.39}, "below_conduction_band_in_HSE06_eV": 2.49}], "parts_alone": {"Mg_Si": {"stable_charges_in_HSE06": [1, 0, -1, -2], "charge_transition_levels": [{"transition": "(+1/0)", "above_valence_band_eV": {"HSE06": 0.32, "r2SCAN": 0.02, "r2SCAN_in_the_large_cell": 0.07}, "below_conduction_band_in_HSE06_eV": 2.82}, {"transition": "(0/-1)", "above_valence_band_eV": {"HSE06": 0.69, "r2SCAN": 0.43, "r2SCAN_in_the_large_cell": 0.44}, "below_conduction_band_in_HSE06_eV": 2.45}, {"transition": "(-1/-2)", "above_valence_band_eV": {"HSE06": 1.15, "r2SCAN": 0.88, "r2SCAN_in_the_large_cell": 0.84}, "below_conduction_band_in_HSE06_eV": 1.99}]}, "H_i": {"stable_charges_in_HSE06": [1, -1], "charge_transition_levels": [{"transition": "(+1/-1)", "above_valence_band_eV": {"HSE06": 1.77, "r2SCAN": 1.34, "r2SCAN_in_the_large_cell": 1.34}, "below_conduction_band_in_HSE06_eV": 1.37}], "levels_of_metastable_charges_between": [{"transition": "(+1/0)", "above_valence_band_eV": {"HSE06": 2.34, "r2SCAN": 1.88, "r2SCAN_in_the_large_cell": 1.88}, "below_conduction_band_in_HSE06_eV": 0.8}, {"transition": "(0/-1)", "above_valence_band_eV": {"HSE06": 1.2, "r2SCAN": 0.81, "r2SCAN_in_the_large_cell": 0.8}, "below_conduction_band_in_HSE06_eV": 1.94}]}}, "states": [{"method": "HSE06, with r²SCAN's change to the finer mesh in its energy", "charge": 3, "stable_for_fermi_levels_eV": null, "net_spin_μB": 0, "structure": "One Mg lies 0.62 Å from a 4-fold site of Si, with 1 H at 1.77 Å and 4 C at 2.06 to 2.46 Å. One H lies between the sites, with 1 C at 1.07 Å. Those two atoms are 1.77 Å apart.", "energy_eV": {"HSE06": -1297.974}, "of_which_Kumagai_Oba_correction_eV": 1.21}, {"method": "HSE06, with r²SCAN's change to the finer mesh in its energy", "charge": 1, "stable_for_fermi_levels_eV": [0.0, 0.24], "net_spin_μB": 2, "structure": "One Mg lies on a 4-fold site of Si, with 4 C at 2.10 to 2.17 Å. One H lies between the sites, with 1 C at 1.09 Å. Those two atoms are 3.18 Å apart. Its largest moments, in μB, are 0.44 on C, 0.42 on C, 0.41 on C and 0.10 on Mg.", "energy_eV": {"HSE06": -1299.399}, "of_which_Kumagai_Oba_correction_eV": 0.167, "nearest_atoms": ["Mg 1.30 -0.75 0.53", "H -1.30 0.75 -0.53", "C -0.43 0.24 -0.12", "Si -0.14 0.08 -1.99", "Si -1.77 -0.85 0.66", "Si -0.14 1.95 0.66", "C 3.11 0.19 -0.06", "C 1.39 -2.79 -0.07", "C -1.69 2.79 0.01", "C -3.27 0.08 0.01", "C 1.39 -0.80 2.69", "Si -3.24 0.08 -1.90", "Si -1.68 2.76 -1.90", "Si -3.24 1.87 0.64", "C -1.69 -0.81 -2.54", "C -0.14 1.87 -2.54"], "next_state_found": {"method": "HSE06, with r²SCAN's change to the finer mesh in its energy", "higher_by_eV": {"HSE06": 0.19}, "net_spin_μB": 2, "structure": "One Mg lies 0.36 Å from a 4-fold site of Si, with 1 H at 1.71 Å and 4 C at 2.03 to 2.41 Å. One H lies between the sites, with 1 C at 1.08 Å. Those two atoms are 1.71 Å apart. Its largest moments, in μB, are 0.45 on C, 0.45 on C, 0.28 on C and 0.11 on Mg."}}, {"method": "HSE06, with r²SCAN's change to the finer mesh in its energy", "charge": 0, "stable_for_fermi_levels_eV": [0.24, 0.65], "net_spin_μB": 1, "structure": "One Mg lies 0.51 Å from a 4-fold site of Si, with 1 H at 1.74 Å and 5 C at 2.00 to 2.60 Å. One H lies between the sites, with 1 C at 1.08 Å. Those two atoms are 1.74 Å apart. Its largest moments, in μB, are 0.48 on C.", "energy_eV": {"HSE06": -1299.157}, "of_which_Kumagai_Oba_correction_eV": 0, "nearest_atoms": ["Mg 0.28 -0.16 -0.81", "H -0.28 0.16 0.81", "C 0.15 -0.10 1.77", "C 1.97 0.89 -1.02", "C -1.50 0.85 -1.00", "C 0.20 -2.21 -1.04", "Si 0.20 1.71 2.28", "Si -1.39 -1.02 2.28", "C 0.21 -0.12 -3.41"], "next_state_found": {"method": "HSE06, with r²SCAN's change to the finer mesh in its energy", "higher_by_eV": {"HSE06": 0.02}, "net_spin_μB": 1, "structure": "One Mg lies on a 4-fold site of Si, with 4 C at 2.06 to 2.18 Å. One H lies between the sites, with 1 C at 1.09 Å. Those two atoms are 3.22 Å apart. Its largest moments, in μB, are 0.53 on C."}}, {"method": "HSE06, with r²SCAN's change to the finer mesh in its energy", "charge": -1, "stable_for_fermi_levels_eV": [0.65, 3.14], "net_spin_μB": 0, "structure": "One Mg lies 0.47 Å from a 4-fold site of Si, with 1 H at 1.73 Å and 4 C at 2.00 to 2.55 Å. One H lies between the sites, with 1 C at 1.08 Å. Those two atoms are 1.73 Å apart.", "energy_eV": {"HSE06": -1298.511}, "of_which_Kumagai_Oba_correction_eV": 0.157, "nearest_atoms": ["Mg -0.29 -0.17 -0.80", "H 0.29 0.17 0.80", "C -0.16 -0.10 1.75", "C -0.22 -2.16 -1.06", "C -1.97 0.88 -1.06", "C 1.49 0.85 -1.02", "Si -0.21 1.70 2.25", "Si 1.37 -1.04 2.25"], "next_state_found": {"method": "HSE06, with r²SCAN's change to the finer mesh in its energy", "higher_by_eV": {"HSE06": 0.04}, "net_spin_μB": 0, "structure": "One Mg lies on a 4-fold site of Si, with 4 C at 2.07 to 2.18 Å. One H lies between the sites, with 1 C at 1.09 Å. Those two atoms are 3.27 Å apart."}}, {"method": "HSE06, with r²SCAN's change to the finer mesh in its energy", "charge": -2, "stable_for_fermi_levels_eV": null, "net_spin_μB": 1, "structure": "One Mg lies on a 4-fold site of Si, with 4 C at 2.08 to 2.11 Å and 1 H at 2.19 Å. One H lies between the sites, with 3 Si at 1.93 to 2.19 Å, 4 C at 1.99 to 2.27 Å and 1 Mg at 2.19 Å. Those two atoms are 2.19 Å apart. Its largest moments, in μB, are 0.42 on H and 0.10 on C.", "energy_eV": {"HSE06": -1293.974}, "of_which_Kumagai_Oba_correction_eV": 0.646}, {"method": "HSE06, with r²SCAN's change to the finer mesh in its energy", "charge": -3, "stable_for_fermi_levels_eV": null, "net_spin_μB": 0, "structure": "One Mg lies on a 4-fold site of Si, with 4 C at 2.08 to 2.11 Å and 1 H at 2.58 Å. One H lies between the sites, with 3 Si at 1.72 to 1.80 Å. Those two atoms are 2.58 Å apart.", "energy_eV": {"HSE06": -1291.826}, "of_which_Kumagai_Oba_correction_eV": 1.465}], "search": {"charges_tried": [-5, -4, -3, -2, -1, 0, 1, 2, 3, 4, 5], "r2SCAN_relaxations_in_the_small_cell": 671, "r2SCAN_relaxations_in_the_main_cell": 52, "HSE06_relaxations": 19}, "host_crystal": {"lattice": "relaxed in r²SCAN", "primitive_cell_Å": ["3.0775 0.0000 0.0000", "-1.5388 2.6652 0.0000", "0.0000 0.0000 10.0765"], "atoms_Å": ["Si 0.0000 0.0000 10.0762", "Si 0.0000 0.0000 5.0380", "Si 0.0000 1.7768 2.5194", "Si 1.5388 0.8884 7.5577", "C 0.0000 0.0000 1.8885", "C 0.0000 0.0000 6.9268", "C 0.0000 1.7768 4.4143", "C 1.5388 0.8884 9.4526"], "static_permittivity_in_r2SCAN_xx_yy_zz": [9.7, 9.7, 10.4], "supercells": {"small": {"atoms": 96, "nearest_image_Å": 10.7}, "main": {"atoms": 160, "nearest_image_Å": 12.3, "matrix": [[0, 4, 0], [2, -1, -1], [-5, -2, 0]], "k_point": [0.188, 0.145, 0.25]}, "large": {"atoms": 320, "nearest_image_Å": 15.9}}}, "run_times": ["search of many r²SCAN relaxations, four at a time, in the small cell, 15 runs (96 to 97 atoms): 590 to 1,157 s each on 16 vCPUs (AMD EPYC).", "r²SCAN relaxation, in the main cell, 53 runs: 28 to 149 s each on 8 vCPUs (AMD EPYC, Intel Xeon).", "HSE06 band edges, in the primitive cell (8 atoms): 8 s on 32 vCPUs (AMD EPYC).", "r²SCAN band edges, in the primitive cell, 2 runs (8 atoms): 6 to 10 s each on 32 vCPUs (AMD EPYC).", "HSE06 relaxation, in the main cell, 20 runs: 5 to 13 s each on one H100.", "r²SCAN single point, in the main cell on 2×2×2 k-points, 37 runs: 34 to 102 s each on 16 vCPUs (AMD EPYC, Intel Xeon).", "r²SCAN single point, in the main cell, 15 runs: 23 to 53 s each on 8 vCPUs (AMD EPYC).", "r²SCAN relaxation, in the large cell: 31 s on 32 vCPUs (AMD EPYC).", "r²SCAN relaxation, in the large cell, 3 runs: 5 to 17 s each on one H100."]}